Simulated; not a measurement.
{"formula": "KAg2SbS4", "space_group": "I-42m", "property": "relaxed structure and ground state", "method": {"name": "revTPSS", "program": "VASP 6.6.1", "in_general": "The crystal is relaxed with density functional theory in VASP, a plane-wave PAW code, using revTPSS, a meta-GGA functional, with spin. DFT starts from a learned potential's guess (PET-MAD or PET-OMat) where that lies near the starting structure, and from the starting structure too where the guess goes far. A few collinear magnetic orders are tried wherever a moment survives, and the relaxation keeps the starting symmetry unless such an order lowers it. All this is at 0 K, for perfectly ordered crystals, without zero-point energy, spin–orbit coupling, a Hubbard U or long-range dispersion forces. VASP gives the energies, forces and stresses, and our own optimiser moves the atoms and the cell, with the stress corrected for the finite cutoff.", "caveats": ["In our tests this functional took one or more elements, which it isn't run on, to energies that seem too low by over 0.1 eV per atom. A compound could do the same."]}, "values": {"volume_Å3_per_atom": 25.31, "density_g_per_cm3": 4.14, "formation_energy_eV_per_atom": -0.343, "band_gap_eV": 0.4, "least_direct_gap_eV": 1.25, "magnetic_order": "none"}, "structure": {"cell": {"a": 6.883, "c": 8.549}, "sites": [["K", "2a", 0, 0, 0], ["Ag", "4d", 0, 0.5, 0.25], ["Sb", "2b", 0, 0, 0.5], ["S", "8i", 0.1989, 0.1989, 0.3413]], "relaxed_in": "revTPSS", "starting_structure": "a measured one from the Crystallography Open Database", "before_relaxation": {"space_group": "I-42m", "cell": {"a": 6.886, "c": 8.438}, "sites": [["K", "2a", 0, 0, 0], ["Ag", "4d", 0, 0.5, 0.25], ["Sb", "2b", 0, 0, 0.5], ["S", "8i", 0.199, 0.199, 0.342]]}}, "measured": ["Measured at an unlisted temperature: a = 6.886 Å and c = 8.438 Å (Schimek et al., Journal of Solid State Chemistry, 1996; COD 1509659). The relaxed volume is 1.2% larger. In the measured cell, the relaxed fractional coordinates put every atom within 0.01 Å of its measured place."], "notes_on_the_results": {"notes": ["Relaxed KAg₂SbS₄: space group I-42m, 8 atoms in the primitive cell, 25.31 Å³ per atom, 4.14 g/cm³", "Neighbours: K has 8 S (4 at 3.23 and 4 at 3.50 Å) [KS₈ triangular dodecahedron]. Ag has 4 S at 2.60 Å [AgS₄, with angles of 95 and 145°]. Sb has 4 S at 2.36 Å [SbS₄ tetrahedron]. S has 1 Sb at 2.36 Å, 2 Ag at 2.60 Å and 2 K at 3.23 and 3.50 Å.", "Formation energy: −0.343 eV per atom, from bcc K (space group Im-3m), fcc Ag (space group Fm-3m), rhombohedral Sb (space group R-3m) and orthorhombic S₈ (space group Fddd).", "Magnetism: no moments survive from a start with parallel spins.", "Band gap (revTPSS): 0.40 eV, indirect, from the zone-boundary point k = (0, 0, 1) to Γ. The least direct gap is 1.25 eV, at the zone-boundary point k = (0, 0, 1). Here k is in the reciprocal axes of the conventional cell."]}, "run_times": {"this_calculation": ["VASP, revTPSS single point, 3 runs (8 atoms): from 1.9 min (3×3×3 k-mesh, spin-polarised, light settings) to 3.5 min (128 k-points) on 4 vCPUs (AMD EPYC), summing to 8.3 min.", "The learned potential PET-OMat, finite-difference Hessian to precondition DFT's relaxation (8 atoms): 10 s on 4 vCPUs (AMD EPYC).", "VASP, revTPSS relaxation (8 atoms, 75 k-points, 3 steps): 6.7 min on 4 vCPUs (Intel Xeon).", "VASP, revTPSS single point with band energies (8 atoms, 5×5×5 k-mesh, bands at 73 k-points): 12 min on 4 vCPUs (AMD EPYC).", "Together these used 1.8 vCPU-hours."]}}